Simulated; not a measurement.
{"formula": "YAl3Cl12", "space_group": "P3_112", "property": "electric field gradients and quadrupole couplings", "method": {"name": "r²SCAN+rVV10", "program": "dft", "known_error": "In our tests on 74 crystals, 83 quadrupole couplings of various elements lay typically 10% from the measured ones, and within 25% four times in five, though small ones can be far off."}, "notes": ["The gradients are for atoms at rest. Vzz is the tensor's principal value of largest size. A coupling is the size of eQVzz/h, for the isotope's tabulated quadrupole moment Q (Stone, IAEA, INDC(NDS)-0833, 2021). A site's number counts its element's sites in the structure's order.", "The remaining notes are on the crystal's structure and ground state.", "The gap of a halide in r²SCAN+rVV10 is typically 25 to 35% too narrow, by our tests."], "caution": "Some of these results are doubtful; see the notes after them.", "structure": {"cell": {"a": 10.339, "c": 15.325}, "sites": [["Y", "3a", 0.1692, 0.8308, "1/3"], ["Al", "3b", 0.9284, 0.0716, "5/6"], ["Al", "6c", 0.0301, 0.4428, 0.2654], ["Cl", "6c", 0.0094, 0.1754, 0.5144], ["Cl", "6c", 0.0206, 0.4781, 0.6088], ["Cl", "6c", 0.1581, 0.3391, 0.2845], ["Cl", "6c", 0.1613, 0.5035, 0.8042], ["Cl", "6c", 0.2799, 0.13, 0.3851], ["Cl", "6c", 0.5007, 0.1812, 0.8755]], "relaxed_in": "r²SCAN+rVV10", "starting_structure": "a calculated one from the Materials Project"}, "values": {"sites": {"Y": {"Vzz_1e21_V_per_m2": 3.89, "asymmetry": 0.53}, "Al1": {"Vzz_1e21_V_per_m2": -1.12, "asymmetry": 0.63, "isotope": "27Al", "quadrupole_coupling_size_MHz": 3.96, "highest_NQR_line_MHz": 1.11}, "Al2": {"Vzz_1e21_V_per_m2": -2.82, "asymmetry": 0.93, "isotope": "27Al", "quadrupole_coupling_size_MHz": 9.99, "highest_NQR_line_MHz": 2.67}, "Cl1": {"Vzz_1e21_V_per_m2": 9.81, "asymmetry": 0.87, "Vzz_axis": "towards a neighbouring Al", "isotope": "35Cl", "quadrupole_coupling_size_MHz": 19.4, "highest_NQR_line_MHz": 10.8}, "Cl2": {"Vzz_1e21_V_per_m2": -8.99, "asymmetry": 0.87, "Vzz_axis": "at 90° to its shortest bond (to Al)", "isotope": "35Cl", "quadrupole_coupling_size_MHz": 17.8, "highest_NQR_line_MHz": 9.93}, "Cl3": {"Vzz_1e21_V_per_m2": 12.3, "asymmetry": 0.14, "Vzz_axis": "towards a neighbouring Al", "isotope": "35Cl", "quadrupole_coupling_size_MHz": 24.4, "highest_NQR_line_MHz": 12.2}, "Cl4": {"Vzz_1e21_V_per_m2": -8.36, "asymmetry": 0.91, "Vzz_axis": "at 88° to its shortest bond (to Al)", "isotope": "35Cl", "quadrupole_coupling_size_MHz": 16.5, "highest_NQR_line_MHz": 9.32}, "Cl5": {"Vzz_1e21_V_per_m2": 9.41, "asymmetry": 0.88, "Vzz_axis": "towards a neighbouring Al", "isotope": "35Cl", "quadrupole_coupling_size_MHz": 18.6, "highest_NQR_line_MHz": 10.4}, "Cl6": {"Vzz_1e21_V_per_m2": 12.6, "asymmetry": 0.08, "Vzz_axis": "towards a neighbouring Al", "isotope": "35Cl", "quadrupole_coupling_size_MHz": 24.9, "highest_NQR_line_MHz": 12.5}}}, "ground_state": {"method": "r²SCAN+rVV10", "program": "dft", "energy_above_hull_meV_per_atom": 39, "magnetic_order": "none"}, "notes_on_the_results": {"notes": ["By Löwdin's projections, Cl1's p orbital along the axis of Vzz holds 1.69 electrons, and the two across it 1.85 each on average; Cl3's p orbital along the axis of Vzz holds 1.69 electrons, and the two across it 1.90 each on average; Cl6's p orbital along the axis of Vzz holds 1.69 electrons, and the two across it 1.90 each on average. These counts move charge from anions to cations, so they compare only between sites with like neighbours, and to about 0.03 electron. In our tests such counts followed large changes of a gradient, but not always those of about 10%.", "Where the asymmetry is near 1, Vzz's sign and axis say little."]}, "run_times": {"this_property": ["r²SCAN+rVV10 single point with electric field gradients (48 atoms, 48 k-points): 40 s on 16 vCPUs (AMD EPYC).", "r²SCAN+rVV10 single point (48 atoms, 48 k-points): 68 s on 16 vCPUs (AMD EPYC).", "Together these used 29 vCPU-minutes."]}}